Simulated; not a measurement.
{"formula": "NaMnF3", "space_group": "Pnma", "property": "the elastic constants, and the bulk, shear and Young's moduli", "method": {"name": "small strains, starting from the crystal as relaxed in revPBE+D3", "program": "our DFT code", "run_in": "revPBE+D3", "as_run": ["Our DFT code strained the relaxed crystal, in revPBE+D3."], "in_general": "The cell is strained slightly along each independent direction, its atoms are relaxed, and the elastic constants are read from the stresses, in the ground state's own method and magnetic order. The moduli are Hill's means for a dense polycrystal at 0 K. They say how a perfect crystal gives at first, and nothing of when it yields or breaks. Our DFT code, VASP or ABINIT gives the forces and stresses, and our own scripts fit the constants to them. Outside our DFT code they also relax the atoms, and they correct VASP's stress for its cutoff."}, "notes": ["Our DFT code strained the relaxed crystal, in revPBE+D3."], "structure": {"cell": {"a": 5.823, "b": 8.095, "c": 5.599}, "sites": [["Na", "4c", 0.0568, 0.25, 0.5148], ["Mn", "4a", 0, 0, 0], ["F", "4c", 0.4494, 0.25, 0.3836], ["F", "8d", 0.196, 0.5611, 0.3085]], "relaxed_in": "revPBE+D3", "starting_structure": "a measured one from the Crystallography Open Database"}, "values": {"bulk_modulus_in_GPa": 58, "shear_modulus_in_GPa": 25, "Young's_modulus_in_GPa": 66}, "notes_on_the_results": {"notes": ["Elastic constants in GPa (atoms relaxed under strains of about 1%, x along a and y in the plane of a and b): C₁₁ = 106, C₁₂ = 39.0, C₁₃ = 46.3, C₂₂ = 93.8, C₂₃ = 34.6, C₃₃ = 84.4, C₄₄ = 21.4, C₅₅ = 27.2, C₆₆ = 24.9.", "A polycrystal, by Hill's mean: bulk modulus 57.8 GPa, shear modulus 25.4 GPa, Young's modulus 66.5 GPa, Poisson's ratio 0.31."]}, "run_times": {"this_calculation": ["Our DFT code, revPBE+D3 relaxation in a fixed cell for the elastic constants, 7 runs (20 atoms, 72 k-points, spin-polarised): from 12 s to 38 s (both of those: 4 steps) on 16 vCPUs, summing to 2.1 min."]}}